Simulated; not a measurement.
{"formula": "AgI", "space_group": "F-43m", "property": "an insulator's onset of absorption, refractive index and limiting solar efficiency", "method": {"name": "an absorption spectrum, starting from the crystal as relaxed in r²SCAN+rVV10", "program": "dft", "settings": {"gap": "own", "wavelength": 589, "thickness": 500}, "run_in": "r²SCAN+rVV10", "by_quantity": ["optical gap: r²SCAN+rVV10 with independent particles and r²SCAN+rVV10's gap, where absorption reaches 1 per μm", "birefringence: r²SCAN+rVV10 with independent particles and r²SCAN+rVV10's gap, at long wavelengths; in size", "electronic permittivity: r²SCAN+rVV10 with independent particles and r²SCAN+rVV10's gap", "refractive index: r²SCAN+rVV10 with independent particles and r²SCAN+rVV10's gap, at long wavelengths"], "in_general": "Direct transitions are summed as independent particles, usually on r²SCAN's bands, and all are moved by one shift, to the chosen method's least direct gap. Excitons, local fields, phonons and spin–orbit coupling are left out. Abbe numbers are typically a quarter too high, and absorption near the edge is often only half the measured. The DFT code gives the shifted dielectric function and the gap's transitions, from few k-points, since it interpolates by k·p theory. Our own scripts work out the absorption, indices, Kane energy and a film's limiting efficiency under NREL's ASTM G173 spectrum."}, "values": {"photon_energy_at_which_absorption_reaches_1_per_μm_in_eV": 1.78, "height_of_the_onset_of_absorption_above_the_band_gap_in_eV": 0.04, "Kane_energy_of_the_transition_across_the_least_direct_gap_in_eV": 5.87, "spread_of_the_onset_of_absorption_between_polarisations_in_eV": 0, "absorption_coefficient_at_589_nm_in_per_μm": 3.27, "limiting_solar_efficiency_of_a_film_500_nm_thick_in_%": 26.0, "refractive_index_at_589_nm": 2.44, "refractive_index_at_589_nm_if_that_lies_below_the_direct_gap": null, "long-wave_refractive_index_by_independent_particles": 2.25, "electronic_permittivity_by_independent_particles": 5.06, "birefringence_at_589_nm": 0, "birefringence_at_589_nm_if_that_lies_below_the_direct_gap": null, "long-wave_birefringence_by_independent_particles": 0, "Abbe_number": null}, "structure": {"cell": {"a": 6.518}, "sites": [["Ag", "4a", 0, 0, 0], ["I", "4c", 0.25, 0.25, 0.25]], "relaxed_in": "r²SCAN+rVV10", "starting_structure": "a measured one from the Crystallography Open Database"}, "notes_on_the_results": {"notes": ["Optical spectrum by independent particles, in the DFT code with r²SCAN+rVV10, without excitons, local fields, phonons or spin–orbit coupling. The least direct gap is the same as in r²SCAN+rVV10, 1.74 eV. That is also its band gap.", "The transition across r²SCAN+rVV10's least direct gap, at Γ, is allowed: its Kane energy 2|p|²/m is 5.87 eV, as a mean over polarisations. That is summed over the 3 transitions within about 0.03 eV of the lowest.", "Averaged over polarisations, absorption reaches 1 per μm (10⁴ cm⁻¹) at 1.78 eV, which is 0.04 eV above the band gap of 1.74 eV, and 10 per μm at 3.38 eV. At 589 nm (2.10 eV) it is 3.3 per μm.", "Up to 9 eV, the mean ε₂ has peaks of 3.5 at 4.0 eV, 9.2 at 5.7 eV and 8.1 at 6.8 eV.", "With the ions held, the mean permittivity is 5.06 in the static limit, for a long-wave index of 2.25. At 589 nm the refractive index is 2.44. That photon's energy lies above the direct gap, so the index there is the real part of a complex one, and can change fast with the wavelength. The index doesn't rise from 656 nm to 486, where it is 2.46 and 2.44, so it has no Abbe number.", "Sunlight (AM1.5G) offers 21.2 mA/cm² above the band gap of 1.74 eV, of which a film 500 nm thick on a mirror, with no reflection at its front, absorbs 19.6. With only the radiative loss of a perfect absorber with that gap, the film's efficiency would be 26.0%."]}, "run_times": {"this_calculation": ["r²SCAN+rVV10 single point with independent-particle optics, 2 runs (2 atoms, 6×6×6 k-mesh): 4 s (1 k-point for the optics, 5 empty bands) and 6 s (13 empty bands) on 4 vCPUs (AMD EPYC)."]}}